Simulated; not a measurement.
{"formula": "AuGa5Te8", "space_group": "C2", "property": "Seebeck coefficient against doping and temperature", "of": {"carriers": "holes"}, "method": {"name": "Boltzmann equation at a constant relaxation time, on r²SCAN's bands with spin–orbit coupling and without rVV10", "program": "The DFT code and BoltzTraP2 26.3.1", "known_error": "In our tests on six undoped semimetals at 300 K, it had the wrong sign in four, and missed the measured coefficients by 9 to 177 μV/K. In later tests with the DFT code on ScAs and WSi₂, whose bands overlap by over 1 eV, it had the right signs, and missed their small coefficients by up to 7 μV/K. In our tests on 18 doped crystals with gaps under 1 eV in r²SCAN, it missed 76 measured coefficients by 24 μV/K in the median, and nine in ten by under 100. Our checks add no k-points between the lines that a note describes, so a value can occasionally be off by several times what they show, above all where many bands cross near an edge, as in a supercell."}, "notes": ["The undoped values hang on the gap, and the coefficient above all on the assumption that electrons and holes have the same relaxation time.", "Each mass is that of one parabolic band with as many holes and the same conductivity or Seebeck coefficient. Those are of the holes alone, and count the undoped crystal's own among them.", "The values without an axis are for grains of all orientations side by side. In so low a symmetry the axes are the conductivity's principal ones, which are found anew at each doping and temperature.", "While one sign of carrier conducts, the coefficient depends on how the relaxation time changes with energy, and not on its length. The second set of values has scattering in proportion to the density of states, which in doped crystals missed measurements by more, nearly always falling short, and sometimes had the wrong sign.", "Doping only moves the Fermi level in the static crystal's bands, which is crude at 10²¹ per cm³. Phonon drag and polarons are left out, and whether the crystal can be so doped or so heated isn't calculated.", "The remaining notes are on the crystal's structure and ground state.", "The ground state's two gaps alone don't show whether spin–orbit coupling has inverted the bands.", "Without spin–orbit coupling, a narrow gap in r²SCAN+rVV10 of a compound of Sb, Te, Hg or Tl can be too wide as well as too narrow.", "With spin–orbit coupling a gap in r²SCAN+rVV10 is usually too narrow, unless the bands are inverted, so it needn't be nearer the real one than the gap without."], "caution": "Some of these results are doubtful; see the notes after them.", "structure": {"cell": {"a": 8.474, "b": 11.872, "c": 8.479, "beta": 90.29}, "sites": [["Au", "2a", 0, 0, 0], ["Ga", "2a", 0, 0.4861, 0], ["Ga", "2b", 0, 0.0105, 0.5], ["Ga", "2b", 0, 0.4974, 0.5], ["Ga", "4c", 0.2351, 0.2481, 0.2494], ["Te", "4c", 0.0079, 0.6304, 0.2475], ["Te", "4c", 0.0274, 0.1363, 0.7466], ["Te", "4c", 0.2448, 0.868, 0.4825], ["Te", "4c", 0.2492, 0.3596, 0.9846]], "relaxed_in": "r²SCAN+rVV10", "starting_structure": "a guess, made by putting other elements into another crystal's structure, and relaxing or resizing it with learned potentials"}, "values": {"net_doping_per_cm3": [1e+18, 1e+19, 1e+20, 1e+21], "seebeck_coefficient_microvolt_per_K": {"300 K": [192, 221, 121, 31], "600 K": [-73, 124, 195, 57], "900 K": [-79, -27, 196, 80]}, "seebeck_coefficient_with_scattering_by_density_of_states_microvolt_per_K": {"300 K": [-34, 89, 41, 8], "600 K": [-136, -94, 68, 17], "900 K": [-119, -117, -3, 26]}, "seebeck_coefficient_by_axis_microvolt_per_K": {"best conducting": {"300 K": [218, 206, 128, 25], "600 K": [-111, 174, 198, 49], "900 K": [-112, -31, 207, 72]}, "second": {"300 K": [153, 226, 119, 40], "600 K": [-20, 69, 194, 67], "900 K": [-37, -18, 182, 89]}, "third": {"300 K": [195, 242, 113, 31], "600 K": [-85, 118, 192, 59], "900 K": [-84, -34, 194, 84]}}, "conductivity_over_relaxation_time_1e18_per_ohm_m_s": {"300 K": [0.089, 0.55, 4.3, 33], "600 K": [0.78, 0.79, 4.1, 31], "900 K": [2.4, 2.3, 4.1, 27]}, "conductivity_over_relaxation_time_by_axis_1e18_per_ohm_m_s": {"best conducting": {"300 K": [0.12, 0.75, 5.7, 42], "600 K": [0.89, 0.94, 5.5, 39], "900 K": [2.7, 2.5, 5.3, 34]}, "second": {"300 K": [0.083, 0.47, 3.7, 30], "600 K": [0.78, 0.77, 3.5, 28], "900 K": [2.4, 2.4, 3.6, 25]}, "third": {"300 K": [0.064, 0.42, 3.6, 27], "600 K": [0.66, 0.66, 3.4, 25], "900 K": [2.1, 1.9, 3.4, 23]}}, "undoped_seebeck_coefficient_microvolt_per_K": {"300 K": -120, "600 K": -95, "900 K": -84}, "undoped_seebeck_coefficient_with_scattering_by_density_of_states_microvolt_per_K": {"300 K": -196, "600 K": -137, "900 K": -119}, "undoped_seebeck_coefficient_by_axis_microvolt_per_K": {"best conducting": {"300 K": -131, "600 K": -133, "900 K": -117}, "second": {"300 K": -90, "600 K": -41, "900 K": -42}, "third": {"300 K": -141, "600 K": -107, "900 K": -89}}, "undoped_conductivity_over_relaxation_time_1e18_per_ohm_m_s": {"300 K": 0.082, "600 K": 0.8, "900 K": 2.4}, "undoped_conductivity_over_relaxation_time_by_axis_1e18_per_ohm_m_s": {"best conducting": {"300 K": 0.1, "600 K": 0.93, "900 K": 2.7}, "second": {"300 K": 0.082, "600 K": 0.8, "900 K": 2.5}, "third": {"300 K": 0.062, "600 K": 0.69, "900 K": 2.1}}, "undoped_carriers_of_each_sign_per_cm3": {"300 K": 3.9e+17, "600 K": 5e+18, "900 K": 1.8e+19}, "fermi_level_below_the_valence_band_top_eV": {"300 K": [-0.04, 0.02, 0.12, 0.34], "600 K": [-0.09, -0.04, 0.09, 0.33], "900 K": [-0.11, -0.09, 0.04, 0.31]}, "conductivity_mass_in_electron_masses": {"300 K": [0.46, 0.52, 0.65, 0.85], "600 K": [0.63, 0.63, 0.69, 0.92], "900 K": [0.74, 0.74, 0.77, 1.0]}, "seebeck_mass_in_electron_masses": {"300 K": [0.45, 0.55, 0.99, 1.0], "600 K": [0.86, 0.88, 1.0, 0.97], "900 K": [0.99, 1.0, 1.0, 0.94]}, "highest_power_factor_over_relaxation_time_1e10_W_per_m_K2_s": {"300 K": 7.3, "600 K": 19, "900 K": 27}, "doping_at_that_power_factor_per_cm3": {"300 K": 2e+20, "600 K": 3e+20, "900 K": 4e+20}, "seebeck_coefficient_at_that_power_factor_microvolt_per_K": {"300 K": 90, "600 K": 135, "900 K": 147}, "with_a_coefficient_of_at_least_100_microvolt_per_K": {"highest_power_factor_over_relaxation_time_1e10_W_per_m_K2_s": {"300 K": 7.2}, "doping_at_that_power_factor_per_cm3": {"300 K": 2e+20}, "seebeck_coefficient_at_that_power_factor_microvolt_per_K": {"300 K": 101}}, "gap_of_these_bands_eV": 0.11}, "ground_state": {"method": "r²SCAN+rVV10", "program": "dft", "energy_above_hull_meV_per_atom": 4, "magnetic_order": "none"}, "notes_on_the_results": {"notes": ["The undoped crystal's own electrons and holes change the coefficient by 10 μV/K or more up to 10¹⁸ per cm³ at 300 K, up to 10¹⁹ at 600 K and up to 10²⁰ at 900 K, and the second set's often at heavier doping and lower temperature too. Those values, of which some even have their sign reversed, hang on the gap, and on giving electrons and holes the same relaxation time. r²SCAN usually makes a gap too narrow. HSE06 gives these bands a gap of 0.44 eV.", "The bands have a gap of 0.11 eV, against a gap of 0.24 eV without spin–orbit coupling. A narrow gap or an overlap can change much with the method, and these results with it.", "Within 0.3 eV of their top, the valence bands have maxima at Γ (one valley) and at Γ (one valley, 0.14 eV lower).", "The sums count the calculated bands' states within 1.2 eV of the band edges, with BoltzTraP2's limit on the Fermi function's argument (fd._FD_XMAX) set to 60. For the second set, our script finds the mean squared velocity at each energy in bins of 0.005 meV, on up to eight randomly shifted k-meshes.", "BoltzTraP2 interpolated the bands from 941 k-points that symmetry leaves distinct, and misses further points near the edges by about 2 meV. The crystal's lattice planes lie up to 8.5 Å apart, so each k-point near a band edge was put on a line of 20 across the zone, at right angles to those planes. As a check, the sums were repeated with lines of half as many, and with a Fourier series that is smoother from one line to the next, and on a coarser mesh of the interpolated bands, each time with other random shifts. That changes the given tables of Seebeck coefficients and conductivities by 2% or less, with a coefficient's size taken as at least 86 μV/K and at most 500.", "The highest power factor is sought among the dopings of 10¹⁷ to 10²¹ per cm³ that give the coefficient the carriers' own sign, and leave the Fermi level within 0.5 eV of the gap. At 300 K its coefficient is under 100 μV/K in size, so the carriers' own conduction of heat would leave a poor thermoelectric."]}, "run_times": {"this_property": ["r²SCAN single point (14 atoms, 24 k-points): 19 s on 4 vCPUs (AMD EPYC).", "r²SCAN single point (14 atoms, 5×5×5 k-mesh): 19 s on 16 vCPUs (AMD EPYC).", "r²SCAN single point with band energies, 2 runs (14 atoms, 63 k-points): 21 s (bands at 13 k-points) and 44 s (bands at 113 k-points) on 16 vCPUs (AMD EPYC).", "r²SCAN single point with band energies (14 atoms, 63 k-points, bands at 5 k-points): 42 s on 4 vCPUs (AMD EPYC).", "r²SCAN+SOC single point with band energies, 4 runs (14 atoms, 48 k-points): from 34 s (bands at 5 k-points) to 3.0 min (bands at 119 k-points) on 16 vCPUs (Intel Xeon), summing to 7.2 min.", "r²SCAN+SOC single point with band energies, 4 runs (14 atoms, 48 k-points): from 3.5 min to 7.9 min (both of those: bands at 183 k-points) on 16 vCPUs (Intel Xeon), summing to 20 min.", "BoltzTraP2, band interpolation and Boltzmann transport, 4 runs (14 atoms, 16 bands): from 37 s to 85 s (both of those: 941 irreducible k-points) on 4 vCPUs (AMD EPYC), summing to 4.1 min.", "BoltzTraP2, band interpolation and search for valleys (14 atoms, 16 bands, 216 irreducible k-points): 11 s on 4 vCPUs (Intel Xeon).", "Together these used 8.0 vCPU-hours."]}}